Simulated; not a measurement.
{"formula": "Tl2Cd2(SO4)3", "space_group": "P2_12_12_1", "property": "spin–orbit splittings at the band edges", "method": {"name": "r²SCAN with spin–orbit coupling", "program": "dft", "known_error": "In our tests on 11 semiconductors with no atom heavier than tellurium, r²SCAN's split-off energies were typically 5% under the measured ones (in Carrier and Wei, arXiv:cond-mat/0403409), while its gaps are usually too narrow, and its spin splittings have had only one test against measurement (Sakano et al., arXiv:1205.3005)."}, "notes": ["The bands, and so the gap, were made self-consistent with spin–orbit coupling, with no atom moved.", "Coordinates of k are in the reciprocal axes of the conventional cell.", "The remaining notes are on the crystal's structure and ground state.", "The gap in r²SCAN is typically 20 to 30% too narrow, by our tests.", "With spin–orbit coupling a gap in r²SCAN is usually too narrow, so it needn't be nearer the real one than the gap without."], "caution": "The crystal's structure or ground state is in some doubt; see the notes after the results.", "values": {"r²SCAN_gap_without_the_coupling_eV": 5.04, "r²SCAN_gap_with_the_coupling_eV": 4.9, "valence_top_at": "near k = (0.42, 0.08, 0)", "conduction_bottom_at": "near k = (0.5, 0.42, 0.5)", "valence_spin_splitting_meV": 2, "conduction_spin_splitting_meV": 9, "conduction_spin_splitting_coefficient_α_eV_Å": "under 0.05"}, "structure": {"cell": {"a": 10.342, "b": 10.356, "c": 10.456}, "sites": [["Tl", "4a", 0.059, 0.0373, 0.0519], ["Tl", "4a", 0.1872, 0.3292, 0.6828], ["Cd", "4a", 0.0775, 0.8972, 0.4043], ["Cd", "4a", 0.1682, 0.6856, 0.8414], ["S", "4a", 0.0265, 0.2134, 0.3732], ["S", "4a", 0.1332, 0.994, 0.7119], ["S", "4a", 0.2402, 0.381, 0.0074], ["O", "4a", 0.0067, 0.582, 0.1742], ["O", "4a", 0.0244, 0.3063, 0.2666], ["O", "4a", 0.0269, 0.0866, 0.6928], ["O", "4a", 0.0698, 0.7541, 0.0299], ["O", "4a", 0.0865, 0.8849, 0.7916], ["O", "4a", 0.1074, 0.3292, 0.9941], ["O", "4a", 0.1581, 0.2119, 0.4301], ["O", "4a", 0.171, 0.6991, 0.4291], ["O", "4a", 0.1798, 0.9436, 0.587], ["O", "4a", 0.2167, 0.6162, 0.6419], ["O", "4a", 0.2421, 0.0605, 0.7753], ["O", "4a", 0.2473, 0.515, 0.957]], "relaxed_in": "r²SCAN", "starting_structure": "a measured one from the Crystallography Open Database"}, "ground_state": {"method": "r²SCAN", "program": "dft", "energy_above_hull_meV_per_atom": 0, "magnetic_order": "none"}, "notes_on_the_results": {"notes": ["Without the coupling, neither edge is a threefold level that lies clear of the other bands, so no split-off energy is given.", "Spins at the valence edge: the band's two branches lie 2.2 meV apart. The edge lies 0.072 Å⁻¹ from the zone-boundary point k = (0.5, 0, 0), where time reversal makes them meet, and 3.4 meV higher than the band there. That is more than the splitting, so the edge has been moved by something else, and no linear coefficient describes it.", "Spins at the conduction edge: the next level's spin isn't opposed to the edge's. The edge and the nearest level with an opposed spin lie 9.0 meV apart. The edge lies 0.051 Å⁻¹ from the zone-boundary point k = (0.5, 0.5, 0.5), where time reversal makes them meet, and 6.0 meV lower than the band there. Near that point they have no splitting that is linear in k, or one with a coefficient under 0.05 eV Å.", "The remaining notes are on the crystal's structure and ground state.", "The ground state's band edges weren't searched for again with spin–orbit coupling, so its gap with that may be too wide."]}, "run_times": {"this_property": ["r²SCAN+SOC single point with band energies (76 atoms, 3×3×3 k-mesh, with a search for the band edges over many further k-points): 35 min on 16 vCPUs (Intel Xeon)."]}}